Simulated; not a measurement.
{"formula": "YPt2B", "space_group": "P6_222", "property": "vacancy", "of": {"defect": "Pt vacancy", "charge": 0}, "method": {"name": "r²SCAN supercell, relaxed in a fixed cell", "program": "dft", "known_error": "In 25 pure metals the vacancy's energy was 0.3 eV from the measured one on average and up to 1.1 eV off; no alloy or metallic compound was checked, and of magnetic compounds only two oxides, whose O vacancies were 0.3 and 0.9 eV too high."}, "notes": ["It is in a supercell of 48 atoms that repeats every 9.6 Å.", "In the compound the chemical potential of Pt is at most its element's, and wherever it is lower, the vacancy costs less by as much.", "The values leave out spin–orbit coupling."], "values": {"formation_energy_with_its_atom_put_in_its_element_eV": 2.8, "the_same_with_no_atom_moved_eV": 3.05, "element_as": "fcc Pt (space group Fm-3m)", "change_of_net_moment_muB": 0.0}, "structure": {"cell": {"a": 5.322, "c": 7.963}, "sites": [["Y", "3c", 0.5, 0, 0], ["Pt", "6i", 0.1525, 0.305, 0], ["B", "3d", 0.5, 0, 0.5]], "relaxed_in": "r²SCAN", "starting_structure": "a calculated one from the Materials Project"}, "ground_state": {"method": "r²SCAN", "program": "dft", "energy_above_hull_meV_per_atom": 0, "magnetic_order": "none"}, "notes_on_the_results": {"notes": ["Relaxing moves the nearest atoms: 2 B by 0.03 Å outwards.", "A learned potential (PET-OMat) gave DFT its first guess, and found no other low minimum by pushing the atoms around this vacancy."]}, "run_times": {"this_property": ["The learned potential PET-OMat, relaxations of a supercell with a vacancy (47 atoms, 1 defect position): 32 s on 16 vCPUs (AMD EPYC).", "r²SCAN relaxation in a fixed cell, 2 runs (3×3×3 k-mesh): 35 s (48 atoms, 4 steps) and 45 s (47 atoms, 5 steps) on 16 vCPUs (AMD EPYC).", "r²SCAN single point, 4 runs (47 atoms): from 24 s (3×3×3 k-mesh) to 1.7 min (192 k-points) on 16 vCPUs (AMD EPYC), summing to 4.0 min.", "r²SCAN single point, 2 runs (12 atoms): 15 s (108 k-points) and 58 s (768 k-points) on 4 vCPUs (AMD EPYC).", "Together these used 99 vCPU-minutes.", "Its runs, timed or not, include those on the perfect crystal, but not any shared ones behind its element's energy."]}}